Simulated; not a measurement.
{"formula": "Sr5Ti2N6", "space_group": "C2/c", "property": "point defect", "of": {"defect": "Li on Sr's site", "site": ["Sr", "8f", 0.0402, 0.2371, 0.0012]}, "method": {"name": "DD-RSH-CAM supercell at one k-point, with the atoms held where r²SCAN left them after a search in PBEsol, and corrected for its size", "program": "VASP 6.6.1, with our DFT code for the band gap and the permittivities, and pydefect 0.10.1 for the correction", "known_error": "Four deep acceptors' levels were 0.4 to 1.2 eV deeper than measured."}, "notes": ["VASP then ran DD-RSH-CAM on three of the defect's structures and on the perfect cell, with the atoms held. Those are the states that were stable in r²SCAN or might become so, and the hybrid hasn't tested any other charge. The valence-band top is the perfect cell's highest level, moved by r²SCAN's step from its k-point to the true top, and the gap of 3.1 eV is DD-RSH-CAM's by our DFT code. DD-RSH-CAM's share of exact exchange falls from 100% at short range to 19% at long range, which is the inverse of the crystal's electronic permittivity, and is half way between at 0.4 Å. Where a band edge is made of d levels whose shell isn't full, DD-RSH-CAM's gap can be far too wide: by 1 to 3 eV in the monoxides from MnO to NiO (Liu et al., 2020, J. Phys.: Condens. Matter 32, 015502). In our tests it is 0.7 eV too wide in TiO₂, whose shell is empty, and in LiCoO₂, whose cobalt has no moment, it is 6.5 eV where HSE06 gives 4.2.", "Only the nearest neighbours are listed, so longer bonds may be left out.", "The remaining notes are on the crystal's structure and ground state.", "The gap in r²SCAN is typically 20 to 30% too narrow, by our tests."], "caution": "Some of these results are doubtful; see the notes after them.", "values": {"host_band_gap_eV": 3.08, "stable_charges": [0, -1], "further_charges_may_be_stable": true, "transition_levels": [{"charges": "0/-1", "above_valence_band_eV": 0.73, "below_conduction_band_eV": 2.35}]}, "structure": {"cell": {"a": 10.581, "b": 6.826, "c": 13.593, "beta": 101.83}, "sites": [["Sr", "4e", 0, 0.1426, 0.25], ["Sr", "8f", 0.0402, 0.2371, 0.0012], ["Sr", "8f", 0.1559, 0.3812, 0.7213], ["Ti", "8f", 0.224, 0.3905, 0.4285], ["N", "8f", 0.0555, 0.4847, 0.3761], ["N", "8f", 0.1479, 0.0261, 0.6444], ["N", "8f", 0.2121, 0.1044, 0.4266]], "relaxed_in": "r²SCAN", "starting_structure": "a calculated one from the Materials Project"}, "ground_state": {"method": "r²SCAN", "program": "our DFT code", "energy_above_hull_meV_per_atom": 35, "magnetic_order": "none"}, "notes_on_the_results": {"notes": ["Charges from +1 to −1 were calculated, in a supercell of 78 atoms whose images lie 10.6 Å apart. There, at one mean-value k-point, away from Γ, VASP relaxed eleven defect structures with PBEsol, and then, with r²SCAN, the best at each charge that the defect held. A relaxation stops, often at its first step in the second functional, once it is predicted to gain under 4 meV more in the first or 8 meV in the second, and that gain is counted. One that runs out of steps may have up to 50 meV left. The size correction (after Kumagai and Oba) uses a static permittivity of 15.0 to 19.2 by axis. Of three sites it is on the one that is lowest at a charge of −1, by 0.07 and 0.30 eV in PBEsol. Its other charges were started only there, and on another site its levels may differ.", "As the Fermi level rises through the gap, the defect's charge goes from 0 to −1. (0/−1) lies 0.73 eV above the valence-band top and 2.35 eV below the conduction-band bottom. No positive state was found to be stable in the gap (but no starting structure put a second hole into the first one's distortion).", "Counting from the valence-band top, the study from r²SCAN's energies, in HSE06's gap of 2.6 eV, has (0/−1) at 0.45 eV. That puts (0/−1) 2.14 eV below HSE06's conduction-band bottom. That study's energy at a charge of 0 isn't plain r²SCAN's, whose self-interaction tends to spread a carrier. The trapped hole's energy is taken from its orbital, as calculated in the same structure without that carrier.", "At a charge of −1, it has 2 N at 2.05 to 2.14 Å, where Sr had 4 N at 2.58 to 2.89 Å (of which 2 N are now 3.37 to 3.49 Å away), and lies 0.8 Å off the site. At a charge of 0, with one unpaired electron and 55% of the atoms' spin on two N and one Ti, it has 2 N at 2.05 to 2.14 Å, where Sr had 4 N at 2.58 to 2.89 Å (of which 2 N are now 3.38 to 3.48 Å away), and lies 0.8 Å off the site.", "At a charge of 0, DD-RSH-CAM leaves a force of 1.0 eV/Å, net of any in the perfect cell, on an atom, so that state might gain up to some tenths of an eV by relaxing. With self-interaction taken out, the study in r²SCAN traps a hole 0.45 eV from the valence-band top, at a charge of 0. Methods can differ by half an eV or more on such a carrier, even on one structure.", "The remaining notes are on the crystal's structure and ground state.", "The crystal lies 35 meV per atom above another structure of this formula, one built by analogy with a form of Ba₅Ti₂N₆, in space group P-1."]}, "run_times": {"this_property": ["Our DFT code, r²SCAN DFPT permittivity and Born charges with their ground state (26 atoms, 32 k-points, further k-points of its own for the field's response): 83 s on 16 vCPUs (Intel Xeon).", "Our DFT code, RPA@r²SCAN dielectric matrix at one q-point with its ground state (26 atoms, 3 k-points, 2,004 empty bands, 150 eV screening cutoff): 1.7 min on 16 vCPUs (Intel Xeon).", "Our DFT code, DD-RSH-CAM single point (26 atoms, 30 k-points): 2.7 min on 32 vCPUs (Intel Xeon).", "Our DFT code, DD-RSH-CAM's screened stand-in single point with band energies (26 atoms, 30 k-points, bands at 1 k-point): 3.0 min on 32 vCPUs (Intel Xeon).", "Our DFT code, r²SCAN single point (26 atoms, 24 k-points): 22 s on 4 vCPUs (Intel Xeon).", "Our DFT code, HSE06 single point with band energies (26 atoms, 30 k-points, bands at 1 k-point): 3.3 min on 32 vCPUs (Intel Xeon).", "Our DFT code, r²SCAN single point with band energies (26 atoms, 42 k-points, bands at 4 k-points): 16 s on 16 vCPUs (Intel Xeon).", "Our DFT code, r²SCAN DFPT Γ-point phonons, permittivity and Born charges with their ground state (26 atoms, 32 k-points, further k-points of its own for the field's response): 3.8 min on 16 vCPUs (Intel Xeon).", "pydefect, finite-size charge corrections, 23 runs: 1 to 6 s each on 4 vCPUs, summing to 62 s.", "Its runs, timed or not, include those on the perfect crystal, and the semilocal search for the defect's structures."]}}